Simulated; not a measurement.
{"formula": "SrMgV(PO4)2", "space_group": "P-1", "property": "refractive index and optical absorption", "method": {"name": "r²SCAN+U by independent particles, moved to HSE06's gap, without excitons, local fields, phonons or spin–orbit coupling", "program": "dft", "known_error": "We have no test on magnets, and in our tests on 54 other crystals with direct gaps over 1.2 eV, it missed the refractive index measured below the gap by 3% on average."}, "notes": ["In a magnet one shift for all transitions is crude, and those within an ion's own shell, which colour many such crystals, are missing.", "The onsets share the error of HSE06's gap. In our tests on seven magnetic oxides of Ti or V, HSE06's gap was 0.9 to 2.2 eV wider than the measured one.", "The remaining notes are on the crystal's structure and ground state.", "In our tests on oxides, the gap in r²SCAN with a U missed measured ones by 0.5 eV on average, and was about as often too wide as too narrow.", "r²SCAN+U can choose the wrong magnetic order, or give one to a crystal that really has none."], "caution": "Some of these results are doubtful; see the notes after them.", "values": {"refractive_index_at_long_wavelengths": 1.68, "electronic_permittivity": 2.83, "refractive_index_at_589_nm": 1.7, "refractive_index_at_589_nm_by_polarisation": {"at 28° from b": 1.69, "at 42° from a": 1.7, "at 48° from c": 1.71}, "birefringence_at_long_wavelengths": 0.018, "birefringence_at_589_nm": 0.019, "abbe_number": 63, "onset_of_direct_absorption_at_1_per_μm_eV": 5.37, "onset_above_band_gap_eV": 1.61, "onset_of_direct_absorption_at_10_per_μm_eV": 5.62, "direct_absorption_at_589_nm_per_μm": 0, "efficiency_of_an_ideal_solar_cell_0.5_μm_thick_by_direct_absorption_percent": 0.0}, "structure": {"cell": {"a": 5.507, "b": 6.86, "c": 9.312, "alpha": 111.23, "beta": 101.26, "gamma": 97.72}, "sites": [["Sr", "2i", 0.2585, 0.2999, 0.053], ["Mg", "2i", 0.0037, 0.1062, 0.3403], ["V", "2i", 0.3591, 0.6426, 0.4393], ["P", "2i", 0.1556, 0.4753, 0.6992], ["P", "2i", 0.385, 0.9236, 0.237], ["O", "2i", 0.0023, 0.2491, 0.5732], ["O", "2i", 0.0395, 0.3778, 0.3007], ["O", "2i", 0.1644, 0.9527, 0.1205], ["O", "2i", 0.2532, 0.4892, 0.8664], ["O", "2i", 0.3326, 0.6955, 0.2299], ["O", "2i", 0.3547, 0.0237, 0.7946], ["O", "2i", 0.3691, 0.0845, 0.4011], ["O", "2i", 0.3791, 0.5518, 0.6394]], "relaxed_in": "r²SCAN+U (U = 1 eV on V)", "starting_structure": "a calculated one from the Materials Project"}, "ground_state": {"method": "r²SCAN+U", "program": "dft", "energy_above_hull_meV_per_atom": 18, "magnetic_order": "antiferromagnetic"}, "notes_on_the_results": {"notes": ["Every transition is moved up by 0.91 eV, which makes the least direct gap 3.78 eV, as in HSE06. That is also its band gap, to within 0.02 eV.", "The transition across r²SCAN+U's least direct gap is forbidden or nearly so: its Kane energy 2|p|²/m is under 0.01 eV. No transition at that point up to 3.0 eV higher has a mean Kane energy of 1 eV.", "Direct absorption that is under 1 per μm, but can still matter in a thick piece, begins at the least direct gap of 3.78 eV.", "Some polarisation reaches 1 per μm at 4.64 eV, but from 4.93 to 5.14 eV none does, and only at 5.50 eV do they all. The first polarisation lies at 42° from b and the last at 24° from c, 57° apart. In between, the strongest absorption falls back to 0.42 per μm, at 5.04 eV.", "Up to 11 eV, the mean ε₂, smoothed, has a peak of 0.52 at 5.7 eV.", "A weaker band lies below the main absorption, and the onset at 1 per μm may be either's."]}, "run_times": {"this_property": ["HSE06 single point with band energies (52 atoms, 18 k-points, bands at 6 k-points, spin-polarised): 1.8 min on 32 vCPUs (AMD EPYC).", "r²SCAN+U single point with independent-particle optics, 2 runs (52 atoms, 72 k-points, spin-polarised): 3.7 min (1 k-point for the optics, 117 empty bands) and 57 min (181 empty bands) on 16 vCPUs (AMD EPYC).", "Together these used 17 vCPU-hours."]}}